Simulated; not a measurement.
{"title": "Hf dissolved in Nb₂N", "series": ["Guests in Nb₂N, on the Nb site", "Hf in conducting nitrides, on a metal's site"], "method": "Plane-wave PAW DFT in our DFT code, in a neutral periodic cell of the ideal crystal, of fixed size, at 0 K, with no zero-point energy or spin–orbit coupling. The learned potential PET-OMat-S 1.0 proposed starting structures, and gives none of the values. r²SCAN relaxed them with quicker settings: a 2×2×2 k-mesh, a smearing of 0.2 eV, coarser grids, larger cores for a host's late metals, and plane waves that fade out around 390 eV. r²SCAN's energies are single points at those structures, on a 6×6×6 mesh (interpolated from a coarser one) with that cutoff at 510 eV and a search for lower electronic and magnetic states, and are extrapolated from a smearing of 0.1 eV to none. PBEsol, RPBE and optB86b-vdW gave single points on the coarse mesh, with spin only where r²SCAN has moments and with those structures stretched to each one's own lattice, and take r²SCAN's correction for the mesh.", "definitions": "A solution energy is that of putting one guest atom in the crystal, and is positive where that costs energy. The guest comes from hexagonal close-packed Hf. A removed host atom goes to a reservoir at either of two limits. Each is where the host meets that pure element (body-centred cubic Nb; N₂ gas) or, if that comes first, where the other element's vacancies cost nothing. Each method has its own limits, which are named as in r²SCAN. These are outer bounds, which ignore antisites, the host's other compounds and any that the guest would form. A relaxation volume is by how much the defect would swell the crystal at a fixed shape (which the bulk modulus also assumes), from the cell's pressure. The strain energy is roughly what that swelling would take off the solution energy, and hasn't been taken off. A route's highest saddle includes the making of any vacancy, and so is its activation energy in equilibrium, along its easiest direction. Routes and sites that aren't listed aren't compared, and may be lower.", "known_errors": "These solution energies haven't been checked against measurements. In compounds, activation energies were on average 51% off the measured ones, and 9 of 10 were too high. That misses our mark for the values. In tests, a final mesh 1.6 times as dense moved 9 solution energies by 0.03 eV on average (0.9% of their size, and 0.06 eV at most). Cells of twice the size moved 15 solution energies by 0.05 eV on average (1.4% of their size, and 0.19 eV at most). VASP in our DFT code's place moved 9 solution energies by 0.01 eV on average (0.3% of their size, and 0.03 eV at most).", "host": {"name": "Nb₂N", "structure": "ε-Fe₂N type, a hexagonal metal with half its octahedral holes filled", "space_group": "P-31m (162)", "r²SCAN lattice constants, Å": [5.304, 5.304, 4.977], "r²SCAN bulk modulus, GPa": 270, "supercell": "108 sites, at least 11.72 Å from their images", "formation energy, eV per atom": {"r²SCAN": -1.05, "PBEsol": -1.07, "RPBE": -0.81, "optB86b-vdW": -1.05}, "r²SCAN mean Bader charges, e": {"Nb": 0.89, "N": -1.78}, "r²SCAN chemical potentials, in eV from the pure elements'": {"Nb-rich": {"Nb": 0.0, "N": -3.15}, "N-rich": {"Nb": -1.58, "N": 0.0}}}, "sites": {"on the Nb site": {"solution energy, eV": {"against pure Nb": {"r²SCAN": -0.64, "PBEsol": -0.57, "RPBE": -0.52, "optB86b-vdW": -0.58}, "Nb-rich": {"r²SCAN": -0.64, "PBEsol": -0.57, "RPBE": -0.52, "optB86b-vdW": -0.58}, "N-rich": {"r²SCAN": -2.22, "PBEsol": -2.18, "RPBE": -1.73, "optB86b-vdW": -2.16}}, "agreement": "r²SCAN, PBEsol, RPBE and optB86b-vdW put its value against pure Nb from -0.64 to -0.52 eV, a spread of 19% of r²SCAN's value.", "in r²SCAN": {"guest's nearest atoms' distances, Å": {"N": [2.19, 2.19, 2.2]}, "guest's Bader charge, e": 1.38, "guest's Bader volume, Å³": 13.8, "guest's moment, μB": 0.0, "relaxation volume, Å³": 2.2, "those distances in the perfect crystal, Å": {"N": [2.16, 2.17, 2.17]}, "guest's distance from the site, Å": 0.02, "largest move of a host atom, Å": 0.04, "strain energy of the fixed cell, eV": 0.0, "atoms around the guest (x y z from it, Å)": "N -0.90 -1.54 -1.27; N 1.78 0.01 -1.27; N -0.91 1.57 1.24; Nb 0.88 -1.53 2.47; Nb -1.78 0.01 2.47; Nb 0.88 1.55 2.47; Nb 2.66 -1.53 0.00; Nb -0.01 -3.07 0.00; Nb 0.88 -1.52 -2.52; Nb -2.68 -1.53 -0.03; Nb 2.66 1.56 -0.03; Nb 0.00 3.09 0.00; Nb -2.68 1.54 0.00; Nb 0.89 1.54 -2.53; Nb -1.78 0.00 -2.53"}}}, "compared": {"Nb-rich": {"each route's highest saddle over the guest on its lowest site, eV": {"by Nb vacancies": {"r²SCAN": 6.06, "PBEsol": 6.38, "RPBE": 5.64, "optB86b-vdW": 6.18}}}, "N-rich": {"each route's highest saddle over the guest on its lowest site, eV": {"by Nb vacancies": {"r²SCAN": 4.48, "PBEsol": 4.77, "RPBE": 4.43, "optB86b-vdW": 4.61}}}}, "run_times": ["r²SCAN relaxation of the perfect supercell, in our DFT code (108 atoms): 61 s on 16 vCPUs (AMD EPYC).", "r²SCAN single points at the full cutoff, on the fine mesh with a search for lower electronic states, and on the coarse mesh, in our DFT code (108 atoms): 679 s on 16 vCPUs (AMD EPYC).", "single points in PBEsol, RPBE, optB86b-vdW, in our DFT code (108 atoms): 146 s on 8 vCPUs (AMD EPYC).", "relaxations of a reference crystal or molecule in each functional, in our DFT code, 8 runs (1 to 9 atoms): 7 to 87 s each on 8 vCPUs (AMD EPYC).", "a search for single sites' forms with the learned potential PET-OMat-S 1.0, which only proposes structures (108 atoms): 94 s on 4 vCPUs (AMD EPYC).", "r²SCAN relaxations of one site, in our DFT code (108 atoms): 93 s on 8 vCPUs (AMD EPYC 9755).", "r²SCAN single points at the full cutoff, on the fine mesh with a search for lower electronic states, and on the coarse mesh, in our DFT code (108 atoms): 34 s on one H100.", "single points in PBEsol, RPBE, optB86b-vdW, in our DFT code (108 atoms): 11 s on one H100."]}